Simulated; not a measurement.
{"material": "amorphous Hf₅₁Y₂₈Al₂₁ oxynitride with 47% N", "family": "amorphous high-κ oxides", "design": {"base": "Hf", "second": "Y", "second_percent": 28, "third": "Al", "third_percent": 21, "fourth": null, "fourth_percent": 0, "nitrogen": 47}, "nominal_atomic_percent": {"Al": 8.67, "Hf": 21.07, "N": 27.59, "O": 31.11, "Y": 11.57}, "method": "One cell of this glass, which learned potentials quenched from the melt and DFT then relaxed. One cell's values scatter about the glass's. Springs kept the hot anions from pairing. So fast a quench leaves more disorder than a real glass has, and the composition may really crystallise or unmix. VASP then calculated the cells in r²SCAN+rVV10 at one k-point, without spin. A cell counts as relaxed if no force is over 0.15 eV/Å. A learned potential proposes how the ions follow a strain or a field, and directions in which it slides are pinned. That can leave one cell's modulus a fifth too high. The moduli are Voigt's averages, an upper bound. Neighbours are counted within 1.32 times the cation's usual distance to its three nearest anions, and their means are over the cations. The mean bond length averages each kind of bond's median. The formation energy is from the elements' crystals and molecules, whose runs had their own cutoff and k-meshes, with no correction. The electrons' responses are plain r²SCAN's. The spectrum is of independent electrons on a finer mesh, with the empty bands raised by HSE06's shift. Tauc's line is fitted where α is 30,000 to 200,000 per cm, and no gap is given where it ends well below the cells' lowest transitions. The index is at 633 nm, from ε∞ in a finite field, with that spectrum's dispersion.", "check_against_measurements": {"summary": "Against measurements on dense films and bulk glasses of oxides and oxynitrides, this method's mean error, and its root-mean-square error in a change, were: density 1% low and 5% (45 cases); Young's modulus 18% low and 21% (29 cases); index 1% high and 3% (34 cases); dielectric constant κ 3% low and 37% (76 cases); Tauc gap 13% low and 23% (31 cases, and 1 with no value). Over amorphous materials of all sorts, they were 1% high and 2% for 50 bond lengths, and 1% high and 13% for 53 coordination numbers. No formation energy or thermal conductivity was compared.", "properties": {"density": {"bar": "met", "least_change_taken_as_resolved": "12%"}, "Young's modulus": {"bar": "missed, with an error in a change of 21% (23% among films), against a bar of 11% and 64% for predicting no change", "least_change_taken_as_resolved": "26%"}, "refractive index": {"bar": "missed, with an error in a change of 4.1% among films, against a bar of 3.5% and 19% for predicting no change", "least_change_taken_as_resolved": "7%"}, "dielectric constant κ": {"bar": "missed, with an error in a change of 37% (45% among films), against a bar of 15% and 90% for predicting no change", "least_change_taken_as_resolved": "57%"}, "Tauc gap": {"bar": "missed, with an error in a change of 23%, against a bar of 9% and 39% for predicting no change", "least_change_taken_as_resolved": "26%"}, "mean bond length": {"bar": "missed, with an error in a change of 2.7% among films, against a bar of 2% and 22% for predicting no change", "least_change_taken_as_resolved": "4%"}, "mean coordination number": {"bar": "missed, with an error in a change of 13% (15% among films), against a bar of 10% and 69% for predicting no change", "least_change_taken_as_resolved": "17%"}}}, "atoms_in_the_cell": {"Al": 9, "Hf": 20, "N": 27, "O": 31, "Y": 12}, "density_g_per_cm3": 7.231, "youngs_modulus_gpa": 139.248, "mean_coordination": 5.415, "mean_bond_length_angstrom": 2.152, "formation_energy_ev_per_atom": -2.67, "bulk_modulus_gpa": 124.879, "shear_modulus_gpa": 52.98, "failures": [], "structure_from_the_learned_potential": {"cubic_cell_side_angstrom": 10.99, "positions_angstrom": {"Al": [[2.394, 1.345, 2.41], [6.446, 10.409, 2.074], [8.255, 8.261, 6.422], [0.886, 5.075, 8.453], [10.012, 1.367, 3.994], [9.334, 4.091, 4.819], [7.706, 8.427, 4.036], [5.259, 8.35, 6.216], [3.791, 7.048, 9.217]], "Hf": [[4.084, 10.446, 8.07], [10.119, 7.923, 8.78], [9.042, 5.478, 2.197], [3.759, 4.138, 9.709], [3.786, 4.45, 2.085], [2.778, 7.127, 3.646], [10.534, 6.755, 5.657], [10.19, 10.346, 6.196], [9.337, 4.537, 10.294], [8.605, 8.294, 0.814], [7.141, 2.725, 2.605], [0.71, 4.261, 3.155], [6.505, 4.831, 10.968], [1.206, 1.725, 8.773], [7.12, 0.362, 5.478], [1.097, 3.213, 0.26], [5.418, 2.838, 5.827], [1.282, 10.356, 10.754], [1.865, 1.324, 5.773], [6.342, 2.341, 8.973]], "N": [[6.851, 1.877, 6.986], [6.897, 10.016, 3.791], [7.631, 4.257, 9.155], [0.136, 0.863, 7.168], [7.943, 4.329, 3.685], [2.523, 5.035, 3.745], [2.833, 10.716, 6.437], [2.652, 2.463, 10.101], [5.372, 3.192, 10.671], [8.135, 1.278, 9.492], [10.852, 4.746, 1.312], [8.327, 3.7, 0.899], [5.327, 0.448, 9.312], [4.276, 8.332, 7.879], [10.298, 5.511, 4.076], [9.087, 6.889, 7.284], [8.367, 9.973, 7.077], [5.121, 6.173, 10.247], [0.197, 1.037, 10.581], [2.531, 4.787, 0.578], [3.9, 8.213, 4.946], [6.152, 1.735, 4.23], [2.692, 5.638, 8.593], [6.799, 7.552, 5.57], [0.022, 3.554, 9.325], [5.452, 4.842, 5.745], [9.412, 8.497, 4.854]], "O": [[3.469, 2.586, 5.436], [8.351, 6.231, 0.247], [2.517, 0.61, 3.928], [5.855, 4.442, 2.069], [8.942, 1.661, 2.7], [1.811, 2.936, 7.223], [1.023, 2.413, 2.203], [4.69, 10.11, 2.033], [10.747, 2.91, 4.503], [4.666, 3.418, 7.966], [10.186, 7.352, 1.776], [0.171, 8.762, 7.242], [0.819, 5.62, 6.748], [5.529, 10.194, 6.345], [6.688, 0.999, 1.317], [9.546, 9.957, 1.491], [9.024, 1.061, 5.438], [1.129, 7.776, 4.797], [0.274, 8.64, 10.387], [6.764, 9.155, 0.781], [4.418, 6.585, 2.489], [2.448, 0.126, 1.163], [1.871, 8.102, 2.172], [10.826, 6.167, 9.523], [8.604, 8.678, 9.82], [3.014, 8.019, 10.542], [0.03, 10.941, 4.304], [3.752, 2.423, 2.109], [7.689, 7.231, 2.695], [8.946, 4.083, 6.49], [2.325, 10.774, 9.148]], "Y": [[9.09, 1.121, 0.528], [7.319, 10.327, 9.043], [7.309, 5.358, 7.204], [4.324, 10.435, 4.273], [2.274, 8.521, 6.576], [9.127, 2.168, 7.595], [4.709, 8.06, 0.887], [1.126, 6.783, 0.453], [10.914, 8.989, 3.103], [4.453, 1.173, 0.319], [6.173, 5.843, 3.936], [3.048, 4.586, 6.41]]}}, "structure_relaxed_by_dft": {"cubic_cell_side_angstrom": 10.973, "positions_angstrom": {"Al": [[2.386, 1.354, 2.412], [6.432, 10.41, 2.07], [8.24, 8.244, 6.427], [0.895, 5.051, 8.438], [9.991, 1.356, 4.002], [9.325, 4.076, 4.817], [7.69, 8.418, 4.038], [5.253, 8.334, 6.215], [3.803, 7.041, 9.201]], "Hf": [[4.091, 10.434, 8.037], [10.104, 7.892, 8.775], [9.035, 5.454, 2.188], [3.759, 4.118, 9.668], [3.793, 4.478, 2.053], [2.771, 7.142, 3.629], [10.519, 6.749, 5.641], [10.166, 10.306, 6.188], [9.339, 4.534, 10.264], [8.587, 8.272, 0.825], [7.109, 2.717, 2.625], [0.718, 4.245, 3.167], [6.504, 4.833, 10.94], [1.211, 1.684, 8.75], [7.101, 0.36, 5.477], [1.104, 3.17, 0.259], [5.379, 2.839, 5.845], [1.291, 10.317, 10.749], [1.821, 1.316, 5.739], [6.351, 2.319, 8.961]], "N": [[6.845, 1.878, 6.972], [6.881, 10.002, 3.784], [7.626, 4.245, 9.142], [0.139, 0.859, 7.139], [7.931, 4.339, 3.69], [2.526, 5.054, 3.714], [2.813, 10.694, 6.412], [2.674, 2.446, 10.082], [5.361, 3.195, 10.64], [8.141, 1.257, 9.47], [10.876, 4.758, 1.313], [8.346, 3.689, 0.898], [5.327, 0.431, 9.311], [4.296, 8.333, 7.885], [10.297, 5.486, 4.072], [9.068, 6.865, 7.278], [8.338, 9.957, 7.073], [5.135, 6.186, 10.23], [0.217, 1.034, 10.571], [2.537, 4.776, 0.546], [3.892, 8.184, 4.956], [6.099, 1.724, 4.222], [2.703, 5.648, 8.559], [6.79, 7.544, 5.565], [0.036, 3.53, 9.319], [5.417, 4.845, 5.719], [9.4, 8.488, 4.858]], "O": [[3.435, 2.58, 5.417], [8.353, 6.217, 0.253], [2.511, 0.603, 3.916], [5.869, 4.446, 2.053], [8.902, 1.656, 2.729], [1.791, 2.946, 7.22], [0.992, 2.391, 2.21], [4.673, 10.118, 2.036], [10.725, 2.889, 4.522], [4.654, 3.375, 7.922], [10.171, 7.343, 1.787], [0.174, 8.739, 7.247], [0.83, 5.643, 6.74], [5.515, 10.179, 6.344], [6.67, 1.022, 1.322], [9.532, 9.951, 1.486], [9.007, 1.026, 5.435], [1.129, 7.783, 4.786], [0.248, 8.622, 10.377], [6.758, 9.182, 0.761], [4.414, 6.601, 2.467], [2.434, 0.141, 1.166], [1.869, 8.121, 2.15], [10.815, 6.14, 9.511], [8.579, 8.63, 9.804], [2.996, 8.014, 10.508], [0.053, 10.934, 4.318], [3.719, 2.457, 2.096], [7.677, 7.236, 2.683], [8.928, 4.081, 6.481], [2.337, 10.744, 9.139]], "Y": [[9.073, 1.135, 0.544], [7.305, 10.279, 9.06], [7.294, 5.348, 7.196], [4.31, 10.438, 4.282], [2.274, 8.464, 6.6], [9.135, 2.164, 7.58], [4.686, 8.094, 0.877], [1.119, 6.758, 0.458], [10.905, 8.986, 3.085], [4.428, 1.168, 0.31], [6.155, 5.849, 3.923], [3.015, 4.586, 6.37]]}}, "run_times": ["melt and quench on the learned potential PET-MAD-S 1.6 (with VASP's single points, to correct its pressure), 6 runs (97 to 104 atoms): 4,486 to 7,987 s each on 4 vCPUs (AMD EPYC, Intel Xeon).", "r²SCAN+rVV10 relaxation in VASP, 6 runs (97 to 104 atoms): 503 to 1,116 s each on 16 vCPUs (AMD EPYC, Intel Xeon).", "r²SCAN response to a field in VASP, 4 runs (97 to 104 atoms): 1,962 to 3,185 s each on 16 vCPUs (AMD EPYC).", "r²SCAN+rVV10 force constants in VASP, 4 runs (97 to 104 atoms): 568 to 952 s each on 16 vCPUs (AMD EPYC, Intel Xeon).", "r²SCAN+rVV10 elastic constants in VASP, 6 runs (97 to 104 atoms): 1,015 to 1,840 s each on 16 vCPUs (AMD EPYC).", "HSE06 levels in VASP, 4 runs (97 to 104 atoms): 354 to 418 s each on 16 vCPUs (AMD EPYC, Intel Xeon).", "r²SCAN optical spectrum in VASP, 4 runs (97 to 104 atoms): 708 to 1,013 s each on 16 vCPUs (AMD EPYC, Intel Xeon)."]}